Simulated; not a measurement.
{"formula": "AgTeO4", "space_group": "P2_1/c", "property": "magnetic ordering temperature, exchange couplings and magnons", "method": {"name": "r²SCAN linear response, with a classical Monte Carlo", "program": "The DFT code and UppASD 6.0.2", "known_error": "Our tests had too few crystals with such spins to give its error."}, "notes": ["These values belong to the calculated collinear order, which may well not be the real one, and another order would have others.", "The spins are turned slightly, with all the electrons free to relax, and the energy is mapped on E = −Σ J e·e over pairs of unit vectors, so a positive J favours parallel spins.", "The response is on a k-mesh of 96 points, with 252 empty bands and a smearing of 0.05 eV.", "The model leaves out anisotropy, which can hold a collinear order against a small gain.", "The Curie–Weiss temperature is much rougher than an ordering temperature, and can have the wrong sign where couplings compete.", "A coupling's neighbours are the number of such pairs that an atom of its first site has, on average.", "With the same couplings, quantum spins S would have mean-field and Curie–Weiss temperatures (S + 1)/S times as large as these classical ones.", "The values leave out spin–orbit coupling.", "The remaining notes are on the crystal's structure and ground state.", "r²SCAN can choose the wrong magnetic order, or give one to a crystal that really has none."], "caution": "Some of these results are doubtful; see the notes after them.", "values": {"neel_temperature_K": null, "mean_field_temperature_K": null, "curie_weiss_temperature_K": -109, "model_keeps_the_order": false, "magnon_bandwidth_meV": null, "mean_spins_with_what_they_induce_μB": {"Ag": 0.69}, "chief_couplings": [{"pair": "Ag–Ag", "distance_Å": 3.62, "neighbours": 4, "spins": "opposed", "J_meV": -6.87}, {"pair": "Ag–Ag", "distance_Å": 4.83, "neighbours": 2, "spins": "parallel", "J_meV": 0.95}, {"pair": "Ag–Ag", "distance_Å": 5.39, "neighbours": 2, "spins": "parallel", "J_meV": 4.37}, {"pair": "Ag–Ag", "distance_Å": 5.68, "neighbours": 2, "spins": "opposed", "J_meV": -0.41}, {"pair": "Ag–Ag", "distance_Å": 7.24, "neighbours": 2, "spins": "parallel", "J_meV": -1.44}, {"pair": "Ag–Ag", "distance_Å": 7.24, "neighbours": 2, "spins": "parallel", "J_meV": -0.79}, {"pair": "Ag–Ag", "distance_Å": 7.73, "neighbours": 4, "spins": "opposed", "J_meV": -0.66}, {"pair": "Ag–Ag", "distance_Å": 9.66, "neighbours": 2, "spins": "parallel", "J_meV": 0.69}]}, "structure": {"cell": {"a": 5.679, "b": 4.829, "c": 5.393, "beta": 105.21}, "sites": [["Ag", "2a", 0, 0, 0], ["Te", "2d", 0.5, 0, 0.5], ["O", "4e", 0.1785, 0.1429, 0.3744], ["O", "4e", 0.3863, 0.6896, 0.2687]], "relaxed_in": "r²SCAN", "starting_structure": "a guess, made by putting other elements into another crystal's structure, and relaxing or resizing it with learned potentials"}, "ground_state": {"method": "r²SCAN", "program": "dft", "energy_above_hull_meV_per_atom": 0, "magnetic_order": "antiferromagnetic"}, "notes_on_the_results": {"notes": ["In this calculation it is an insulator. That is judged on a k-mesh, between whose points so narrow a gap may close. Divalent silver is like divalent copper, for which KCuF₃ came out over four times too warm, and it has hardly been tested here.", "All of one atom's couplings add up to: Ag +37.8 meV. In such a sum each counts as positive where it favours this order. The model fades them out between 7 and 14 Å, and each sum is of the faded ones, though the chief couplings are given whole. In the model, parallel spins lie 33 meV per spin above this order, with the structure held.", "Cooled in UppASD, the model ends in another collinear order, 0.70 meV per spin below this order. That gain is 3.6% of the cooled state's energy. In that state the Ag–Ag pairs at 5.68 Å that are opposed in this order have a mean cosine of +1.00, and the Ag–Ag pairs at 7.31 Å that are parallel in this order have a mean cosine of −1.00.", "In a classical Monte Carlo (UppASD) the cooled state orders at 96 K, against 152 K in mean field. Since that state isn't the collinear order that was calculated, neither of its temperatures is given as a value. In one direction its order has next to no stiffness, since its layers or chains are hardly coupled or since couplings cancel, and a lone layer or chain of such spins never quite orders. So the Monte Carlo's figure is only an estimate: the temperature at which the order spreads across the finite sample that was simulated, or across one of its layers. Whether and where the real crystal orders would depend on its anisotropy and on quantum fluctuations, which are left out.", "In our tests this response put near neighbours' couplings up to about 4 meV too far in favour of the order that it started from. With couplings as weak as these, that can decide whether the order is stable, and raise its temperature and its magnons' energies and speeds.", "The remaining notes are on the crystal's structure and ground state.", "Learned potentials relaxed some other structures of this formula and put them higher, and DFT didn't calculate them, so one may still be lower.", "Without a U, the gap in r²SCAN of a compound with moments on an open d shell can be several times too narrow."]}, "run_times": {"this_property": ["r²SCAN single point (24 atoms, 60 k-points, spin-polarised, light settings): 9 s on 16 vCPUs (AMD EPYC).", "r²SCAN single point with exchange couplings (24 atoms, 96 k-points, spin-polarised): 7.9 min on 16 vCPUs (AMD EPYC).", "UppASD, classical Heisenberg Monte Carlo temperature scan with the model's ground state (4 spins and 316 couplings per cell, supercells of some thousands of spins): 76 s on 16 vCPUs (AMD EPYC).", "Together these used 2.5 vCPU-hours."]}}